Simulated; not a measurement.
{"formula": "HfS2", "space_group": "P-3m1", "property": "band gap", "method": {"name": "HSE06, without phonons or spin–orbit coupling, but for the values that name the coupling", "program": "dft", "known_error": "In our tests on 150 semiconductors to which it gave 1 to 4 eV, HSE06 missed the measured gap by 0.3 eV on average, and was up to about 1 eV too narrow in ionic ones."}, "notes": ["HSE06's band edges were sought on its k-mesh, at points where the ground state's bands lie at or near their edges, and where its own levels pointed to a narrower gap. So a place that symmetry doesn't fix is usually taken from those bands, and is only rough.", "The change that spin–orbit coupling makes to the gap is from HSE06 made self-consistent with it.", "Coordinates of k are in the reciprocal axes of the conventional cell."], "caution": "The crystal's structure or ground state is in some doubt; see the notes after the results.", "structure": {"cell": {"a": 3.63, "c": 5.879}, "sites": [["Hf", "1a", 0, 0, 0], ["S", "2d", "1/3", "2/3", 0.2446]], "relaxed_in": "r²SCAN+rVV10", "starting_structure": "a calculated one from the Materials Project"}, "values": {"band_gap_eV": 1.85, "gap_type": "indirect", "valence_top_at": "near k = (0.07, 0.02, 0)", "conduction_bottom_at": "L", "least_direct_gap_eV": 2.78, "least_direct_gap_at": "near k = (0, 0.29, 0.26)", "band_gap_with_spin_orbit_eV": 1.84, "least_direct_gap_with_spin_orbit_eV": 2.77}, "measured": ["Measured: band gap 1.96 eV (indirect).", "Measured: band gap 1.96 eV (n-type).", "Measured: band gap 1.9 eV."], "ground_state": {"method": "r²SCAN+rVV10", "program": "dft", "energy_above_hull_meV_per_atom": 0, "band_gap_eV": 1.33, "band_gap_with_spin_orbit_eV": 1.32, "magnetic_order": "none"}, "notes_on_the_results": {"notes": ["The remaining notes are on the crystal's structure and ground state.", "Only estimates put some other structures of this formula higher, so one may still be lower. They rest on stored DFT results in the DFT code's r²SCAN, shifted by a fit to the scale of the DFT code's r²SCAN+rVV10. Only the shift depends on structures that a learned potential relaxed."]}, "run_times": {"this_property": ["HSE06 single point with band energies, 2 runs (3 atoms): 6 s (75 k-points, bands at 3 k-points) and 28 s (288 k-points, bands at 5 k-points) on 16 vCPUs (AMD EPYC).", "HSE06+SOC single point with band energies (3 atoms, 75 k-points, bands at 3 k-points): 38 s on 16 vCPUs (AMD EPYC).", "Together these used 19 vCPU-minutes."]}}